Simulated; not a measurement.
{"formula": "NaMoO(PO4)", "space_group": "C2/c", "property": "relaxed structure and formation energy", "method": {"name": "r²SCAN+U (U = 2.7 eV on Mo)", "program": "dft", "known_error": "On oxides and halides with a U in our tests, it missed measured formation enthalpies by 0.03 eV per atom and volumes by 1% on average. Its competing phases and elements may have used any of our builds. Put on one zero, their energies agreed within 0.13 meV per atom in nine of ten, but about one magnetic run in fifty ended in another state."}, "notes": ["A learned potential took the relaxation's first steps, and DFT finished it. No distortion of lower symmetry was looked for, except any that an order of spins or orbitals brings, so the crystal may be unstable against one.", "The hull is built from a list of measured and predicted phases of these elements, in the same method. Most of those were relaxed by a learned potential and then loosely by DFT, which in a few left the potential's cell as it was.", "The energies of the metals with a U, and of O₂, F₂ and Cl₂, each have a shift that is fitted to measured formation enthalpies.", "A label such as O1 counts that element's sites, in the structure's order.", "The formation energy is relative to bcc Na, Mo's fitted energy, black P (measured enthalpies usually start from red P or else from white P, which lies higher) and O₂'s fitted energy.", "Our list of phases has no other structure of this formula, so none was compared.", "Its gap is called direct or indirect in the zone of the magnetic cell, which is twice as large as the crystal's primitive cell and folds its bands.", "The gap in r²SCAN+U may be too narrow, but a U on Mo or W can also open a gap in a crystal that is really a metal.", "r²SCAN+U can choose the wrong magnetic order, or give one to a crystal that really has none."], "caution": "Some of these results are doubtful; see the notes after them.", "structure": {"cell": {"a": 6.71, "b": 8.644, "c": 7.256, "beta": 114.96}, "sites": [["Na", "4e", 0, 0.3313, 0.25], ["Mo", "4a", 0, 0, 0], ["P", "4e", 0, 0.6796, 0.25], ["O", "4e", 0, 0.0668, 0.25], ["O", "8f", 0.1021, 0.2201, 0.6357], ["O", "8f", 0.1754, 0.428, 0.9023]], "relaxed_in": "r²SCAN+U (U = 2.7 eV on Mo)", "before_relaxation": {"source": "a calculated one from the Alexandria database", "space_group": "C2/c", "cell": {"a": 6.834, "b": 8.72, "c": 7.381, "beta": 114.65}, "sites": [["Na", "4e", 0, 0.3327, 0.25], ["Mo", "4a", 0, 0, 0], ["P", "4e", 0, 0.6796, 0.25], ["O", "4e", 0, 0.0711, 0.25], ["O", "8f", 0.1, 0.2185, 0.6359], ["O", "8f", 0.1739, 0.4274, 0.899]]}}, "values": {"formation_energy_eV_per_atom": -2.37, "energy_above_hull_meV_per_atom": 0, "band_gap_eV": 0.67, "gap_is_direct": false, "least_direct_gap_eV": 0.69, "density_g_per_cm3": 4.0, "volume_Å3_per_atom": 11.92, "magnetic_order": "antiferromagnetic", "kind_of_order_is_decided_in_this_method": true, "net_moment_μB_per_formula_unit": 0.0, "dimensions_of_bonding": 3, "is_polar": false, "nearest_neighbours_Å": {"P–O": 1.54, "Mo–O": 1.9, "Na–O": 2.29}, "neighbours": {"Na": "7 O at 2.29 to 2.76 Å", "Mo": "6 O (2 at 1.90, 2 at 2.08 and 2 at 2.12 Å) [MoO₆ octahedron, uneven bonds]", "P": "4 O (2 at 1.54 and 2 at 1.55 Å)", "O1": "2 Mo at 1.90 Å (145° apart) and 1 Na at 2.29 Å", "O2": "1 P at 1.55 Å, 1 Mo at 2.12 Å (P–O–Mo 129°) and 2 Na at 2.48 and 2.76 Å", "O3": "1 P at 1.54 Å, 1 Mo at 2.08 Å (P–O–Mo 143°) and 1 Na at 2.42 Å"}, "shortest_distances_of_other_pairs_Å": {"Na–P": 3.01, "Na–Mo": 3.39, "Mo–Mo": 3.63}, "lowest_mixture_of_other_formulas": [{"formula": "NaMoP2O7", "space_group": "P2_1/c", "share_of_atoms": 0.55, "formation_energy_eV_per_atom": -2.447, "structure_is_from": "the Materials Project"}, {"formula": "Na4P2O7", "space_group": "P2_12_12_1", "share_of_atoms": 0.163, "formation_energy_eV_per_atom": -2.502, "structure_is_from": "the Materials Project"}, {"formula": "MoO2", "space_group": "P4_2/mnm", "share_of_atoms": 0.15, "formation_energy_eV_per_atom": -2.052, "structure_is_from": "the Materials Project"}, {"formula": "Na2Mo2O7", "space_group": "Cmce", "share_of_atoms": 0.138, "formation_energy_eV_per_atom": -2.091, "structure_is_from": "the Materials Project"}], "energy_above_that_mixture_meV_per_atom": -22}, "notes_on_the_results": {"notes": ["Through its 7 O, Na shares edges with 2 Na, 4 Mo and 1 P, and corners with 4 P. Through its 6 O, Mo shares edges with 4 Na, and corners with 2 Mo (Mo–O–Mo 145°) and 4 P. Through its 4 O, P shares an edge with 1 Na, and corners with 4 Na and 4 Mo.", "The relaxed crystal is itself among the listed phases, one from Alexandria.", "Occupations of the d shells' natural orbitals, out of 1 for each spin, with U = 2.7 eV on Mo: Mo, majority 0.98, 0.86, 0.55, 0.35, 0.29 and minority 0.32, 0.26, 0.18, 0.16, 0.11.", "The electrons with a U may settle in several states, and this is the lowest that a search found in this cell."]}, "run_times": {"relaxation_and_ground_state": ["The learned potential PET-MAD, first guess at the structure, which DFT may not use (16 atoms): 13 s on 4 vCPUs (AMD EPYC).", "r²SCAN+U single point, 7 runs: from 8 s (16 atoms, 48 k-points, spin-polarised) to 22 s (32 atoms, 16 k-points, spin-polarised, light settings) on 4 vCPUs, summing to 2.0 min.", "r²SCAN+U single point, 18 runs (spin-polarised): from 7 s (32 atoms, 48 k-points, light settings) to 54 s (32 atoms, 120 k-points) on 16 vCPUs, summing to 5.5 min.", "r²SCAN+U search for the lowest filling of the orbitals, 2 runs (spin-polarised, light settings): 24 s (16 atoms, 18 k-points) and 37 s (32 atoms, 8 k-points) on 4 vCPUs.", "r²SCAN+U relaxation, 3 runs (spin-polarised): from 17 s (16 atoms, 245 k-points, 5 steps) to 47 s (32 atoms, 30 k-points, 7 steps) on 16 vCPUs, summing to 86 s.", "r²SCAN+U single point with band energies, 4 runs (32 atoms, 120 k-points, spin-polarised): from 21 s (bands at 17 k-points) to 60 s (bands at 127 k-points) on 16 vCPUs, summing to 2.3 min.", "Together these used 2.7 vCPU-hours."]}}